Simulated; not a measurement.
{"formula": "Mg6Au10Zn", "space_group": "P-31m", "property": "optical response and colour of a metal", "method": {"name": "r²SCAN", "program": "dft", "known_error": "In our tests on 21 metals, its reflectance near 633 nm missed the measured one by 4 percentage points in the median, but by 19 to 28 in copper, TiN and AuAl₂, and in an earlier test by 38 in VN."}, "notes": ["The spectrum is that of independent particles, without local fields or spin–orbit coupling. The free electrons' damping isn't calculated, but taken as 0.1 eV. The transitions between bands are smeared by 0.1 eV, and their lifetimes, which would smooth peaks and dips, are left out.", "A reflectance is a flat surface's at normal incidence, and the colour is that of its mirror reflection in daylight. They and ε are means over polarisations. The film is free-standing and has that mean ε, and the sunlight is AM1.5G. The sphere is far smaller than the wavelength, and a value for a range is a mean over photon energy.", "r²SCAN puts the filled d bands of Au too high, so any transitions from them begin too low, in a true metal by some tenths of an eV.", "The lowest plasmon is taken as the first energy at which ε₁ rises through zero with an ε₂ under 2, or under 5 if that zero is sharp."], "values": {"unscreened_plasma_energy_of_free_electrons_eV": 6.21, "least_unscreened_plasma_energy_over_polarisations_eV": 6.11, "polarisation_of_plasmon_and_onset": "none, as they are those of the mean ε", "lowest_plasmon_eV": null, "interband_onset_eV": null, "reflectance_percent": {"450 nm": 75, "550 nm": 79, "633 nm": 83, "650 nm": 84}, "permittivity_at_633_nm": {"ε1": -23, "ε2": 12}, "interband_ε2": {"0.5 eV": 118, "0.75 eV": 91, "1 eV": 54, "1.25 eV": 34, "1.5 eV": 25, "2 eV": 10, "3 eV": 4.7, "5 eV": 3.6}, "plasmonic_quality_−ε1/ε2_at_633_nm": 2.0, "colour_CIELAB": {"L*": 91, "a*": 1, "b*": 3, "C*": 4}, "sunlight_absorbed_by_an_opaque_piece_percent": 18, "daylight_through_a_10_nm_film_percent": 29, "width_of_hyperbolic_range_eV": 0.0, "absorption_of_a_small_sphere_in_water_um2_per_um3": {"400 to 700 nm": 15, "700 to 1350 nm": 1.9}, "mean_interband_ε2_from_800_to_2500_nm": 61}, "structure": {"cell": {"a": 7.967, "c": 5.473}, "sites": [["Mg", "6k", 0.3734, 0, 0.2141], ["Au", "2c", "1/3", "2/3", 0], ["Au", "2d", "1/3", "2/3", 0.5], ["Au", "6k", 0.2747, 0, 0.6995], ["Zn", "1a", 0, 0, 0]], "relaxed_in": "r²SCAN", "starting_structure": "a calculated one from the Alexandria database"}, "ground_state": {"method": "r²SCAN", "program": "dft", "energy_above_hull_meV_per_atom": 75, "magnetic_order": "none"}, "notes_on_the_results": {"notes": ["The free electrons' plasma energy is 6.21 eV (6.1 across c and 6.4 along c). The mean ε₁ first rises through zero at 7.73 eV, but with an ε₂ of 2.3 that is too damped to count as a plasmon. With such a loss a zero counts only if its width is under a fifth of its energy, and this one's width is 6.28 eV. The mean ε has no plasmon up to 21 eV.", "The mean ε₂ of the transitions between bands is already over 1 at 0.3 eV, the lowest energy that is looked at, so no onset is given.", "At 633 nm, depending on the polarisation, it reflects 84% across c and 82% along c, a contrast of 3 points by the unrounded values.", "The absorption of a small sphere of it in water has no strong, clear peak between 0.5 and 5 eV, but rises to 122 μm² per μm³ by 5 eV. The sphere's plasmon needs ε₁ near −3.5 and a small ε₂.", "From 7.65 eV to 7.91 eV, ε₁ is negative for one polarisation and positive for another. But to count as hyperbolic it has to be larger in size than ε₂ in both, and no such range is 0.05 eV wide. Within that stretch it comes nearest at 7.77 eV, where ε is 0.09 + 2.3i across c and −0.10 + 2.3i along c."]}, "run_times": {"this_property": ["r²SCAN single point with independent-particle optics (17 atoms, 288 k-points, 222 bands, k·p interpolation between the k-points): 95 s on 16 vCPUs (Intel Xeon)."]}}